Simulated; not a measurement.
{"formula": "MgZn7Se8", "space_group": "F-43m", "property": "electric field gradients and quadrupole couplings", "method": {"name": "r²SCAN", "program": "dft", "known_error": "In our tests on 74 crystals, 83 quadrupole couplings of various elements lay typically 10% from the measured ones, and within 25% four times in five, though small ones can be far off."}, "notes": ["The gradients are for atoms at rest. Vzz is the tensor's principal value of largest size. A coupling is the size of eQVzz/h, for the isotope's tabulated quadrupole moment Q (Stone, IAEA, INDC(NDS)-0833, 2021). A site's number counts its element's sites in the structure's order.", "The remaining notes are on the crystal's structure and ground state.", "The gap in r²SCAN is typically 20 to 30% too narrow, by our tests."], "caution": "Some of these results are doubtful; see the notes after them.", "values": {"sites": {"Mg": {"Vzz_1e21_V_per_m2": 0.0}, "Zn1": {"Vzz_1e21_V_per_m2": 0.0}, "Zn2": {"Vzz_1e21_V_per_m2": -0.41, "asymmetry": 0.95, "Vzz_axis": "along ⟨100⟩", "isotope": "67Zn", "quadrupole_coupling_size_MHz": 1.2, "highest_NQR_line_MHz": 0.32}, "Se1": {"Vzz_1e21_V_per_m2": -9.96, "asymmetry": 0.0}, "Se2": {"Vzz_1e21_V_per_m2": 0.085, "asymmetry": 0.0}}}, "structure": {"cell": {"a": 11.402}, "sites": [["Mg", "4a", 0, 0, 0], ["Zn", "4b", 0.5, 0.5, 0.5], ["Zn", "24g", 0, 0.25, 0.25], ["Se", "16e", 0.128, 0.128, 0.128], ["Se", "16e", 0.6251, 0.6251, 0.6251]], "relaxed_in": "r²SCAN", "starting_structure": "an ordered model of a disordered alloy, made by putting other elements into a structure from the Materials Project or the Crystallography Open Database and relaxing it with the learned potential PET-OMat"}, "ground_state": {"method": "r²SCAN", "program": "dft", "energy_above_hull_meV_per_atom": 9, "magnetic_order": "none"}, "notes_on_the_results": {"notes": ["Where the asymmetry is near 1, Vzz's sign and axis say little."]}, "run_times": {"this_property": ["r²SCAN single point with electric field gradients (16 atoms, 5×5×5 k-mesh): 19 s on 4 vCPUs (AMD EPYC)."]}}